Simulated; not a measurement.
{"formula": "Pb2ZrTiO6", "space_group": "P4mm", "property": "second-order optical susceptibility", "method": {"name": "r²SCAN perturbation theory to third order, for the electrons at low frequency with the ions held", "program": "The DFT code, with our own scripts for the figures over directions", "known_error": "In our tests on 17 crystals with gaps over 1.5 eV in r²SCAN, a main entry was typically 15% from the one measured with infrared light and at worst 3 times it, in NaNO₂, and small entries were far rougher."}, "notes": ["The response has local fields but no excitons, and keeps r²SCAN's own gap, which is about 3.2 eV on its k-mesh, though a mesh can miss the band edges.", "d is half of χ⁽²⁾, in Voigt's notation with x, y and z along a, b and c. Symmetry, and Kleinman's at low frequency, gives the entries that aren't listed, and all change sign in the inverted crystal.", "A powder's d is Kurtz and Perry's root mean square over orientations, which ignores phase matching. The largest d is a size, without its sign.", "Where a cation has a lone pair, as Pb, Bi and Sn can, r²SCAN can greatly overstate the polar distortion, as it did in PbTiO₃ and Sn₂P₂S₆.", "The tests that give the known error had no compound of Pb.", "The values leave out spin–orbit coupling.", "The remaining notes are on the crystal's structure and ground state.", "The gap in r²SCAN is typically 20 to 30% too narrow, by our tests.", "With spin–orbit coupling a gap in r²SCAN is usually too narrow, so it needn't be nearer the real one than the gap without."], "structure": {"cell": {"a": 5.646, "c": 4.325}, "sites": [["Pb", "2c", 0.5, 0, 0], ["Zr", "1a", 0, 0, 0.4383], ["Ti", "1b", 0.5, 0.5, 0.4484], ["O", "1a", 0, 0, 0.8945], ["O", "1b", 0.5, 0.5, 0.8512], ["O", "4d", 0.2583, 0.2583, 0.3533]], "relaxed_in": "r²SCAN", "starting_structure": "a calculated one from the Materials Project"}, "values": {"powder_d_pm_per_V": 11.0, "largest_d_with_pump_and_harmonic_polarised_alike_pm_per_V": 12.9, "light_polarised_for_that_d": "at θ = 56° from z, at any φ", "d_pm_per_V": {"d31": -11.3, "d33": 0.43}, "refractive_indices_for_light_polarised": {"across c": 2.425, "along c": 2.358}, "miller_ratio_pm_per_V": 0.101}, "measured": ["Measured on PbZr0.5Ti0.5O3 (alloy, P4mm): refractive index 2.54 (film, ellipsometry at 633 nm)."], "ground_state": {"method": "r²SCAN", "program": "dft", "energy_above_hull_meV_per_atom": 21, "magnetic_order": "none"}, "notes_on_the_results": {"notes": ["Miller's ratio is the powder's d over the cube of the mean linear susceptibility. The run bounds its own numerical error at 0.01 pm/V in an entry of d.", "The remaining notes are on the crystal's structure and ground state.", "The crystal's relaxation began in space group P1 with 10 atoms in the primitive cell, and ended within 0.03 Å of the higher symmetry of space group P4mm."]}, "run_times": {"this_property": ["r²SCAN DFPT Raman tensors and χ⁽²⁾ with their ground state (10 atoms, 36 k-points, 175-point k-mesh for the density and further k-points of its own for the field's response): 1.9 min on 16 vCPUs (AMD EPYC)."]}}